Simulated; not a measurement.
{"material": "Pm-3m BaNbO₃(100) on Pm-3m ErMg(100)", "family": "joints between two conductors", "design": {"substrate": "ErMg", "film": "BaNbO3", "fit": 1}, "method": "One abrupt interface between two stoichiometric slabs in vacuum, at 0 K, with the film strained to the substrate. Indices are on the axes of each space group's standard setting. Each crystal was relaxed beforehand in r²SCAN+rVV10 in VASP. The learned potential PET-MAD ranked its faces and endings, and with D3 chose the arrangement, and but for magnetic metals and some other magnets set the film's thinning and inner displacements and each slab's far face, which DFT holds as they are. r²SCAN+rVV10 in our DFT code (PAW, 480 eV, dipole correction) relaxed up to 6 Å on each side of the interface, and the same atoms of each slab alone, for up to three pairs of endings. The values are those of the pair with the highest work of separation less the cost of its two cuts, which is the potential's less what the bare slabs gain in DFT.", "check_against_measurements": {"summary": "The works were compared with published values for 30 pairs. The 6 pairs of solid elements, whose values rest on estimated surface energies, were 0.27 J/m² off (root mean square), but the 24 of a metal on a carbide, nitride or boride, mostly measured as liquid drops and then raised by 28% (the median by which the solid metals' calculated surface energies exceed their liquids' measured surface tensions), were 1.3 J/m² too high on average, and their differences hardly beat predicting none (1.15 against 1.26 J/m²). The work functions of 41 faces, nearly all of elements, were 0.31 eV off, and 0.11 eV too low on average. Works between other compounds, and the distance, are unchecked. About a fifth of the library was added after this comparison: most of its magnets, ordered alloys and semimetals, every crystal of over 24 atoms, and those with Pr, Nd or a noble gas.", "properties": {"work of separation": {"bar": "missed, with an error in a change of 1.18 J/m², against a bar of 0.45 and 1.44 for predicting no change", "least_change_taken_as_resolved": "1.45 J/m²"}, "contact potential": {"bar": "missed, with an error in a change of 0.41 eV, against a bar of 0.30 and 0.82 for predicting no change", "least_change_taken_as_resolved": "0.45 eV"}}}, "known_limit": "Where our DFT code holds a lanthanide's 4f shell in the core, it uses pslibrary's PAW files with an added f projector. That projector was set by agreement with VASP, so a repeat in VASP isn't wholly independent.", "warnings": ["BaNbO₃ is taken to have no magnetic order, and so has no spin here, whether or not r²SCAN would give it a moment.", "The 4f electrons of Er are held in the core, as for a trivalent atom, by pslibrary's PAW files with an added f projector that was set by agreement with VASP.", "Nothing tests how far the two crystals would react in time, or whether this interface could be grown. Other faces, endings or oxygen contents can give very different values."], "substrate": {"formula": "ErMg", "space_group": "Pm-3m", "lattice_lengths_A": [3.749, 3.749, 3.749], "face": "(100)", "cells_in_the_ending": 1, "outer_planes_before_relaxing": "Er, Mg at 1.9 Å", "on_the_relaxed_bare_face": "each element's outermost atom lies at a depth of 0.0 Å for Er and 1.8 Å for Mg", "bare_work_function_eV": 3.09}, "film": {"formula": "BaNbO3", "space_group": "Pm-3m", "lattice_lengths_A": [4.087, 4.087, 4.087], "face": "(100)", "cells_in_the_ending": 1, "outer_planes_before_relaxing": "NbO₂, BaO at 2.0 Å", "on_the_relaxed_bare_face": "each element's outermost atom lies at a depth of 0.0 Å for O, 0.1 Å for Nb and 1.9 Å for Ba", "note": "The lattice lengths are the unstrained crystal's, and the bare levels the strained film's.", "bare_work_function_eV": 2.66}, "fit": "4 cells of BaNbO₃(100) on 5 of ErMg(100), with [001] along [012], in 70.3 Å² and 100 atoms; the film is strained by +2.5% and +2.5% in the plane and −1.2% along its normal", "values": {"work_of_separation_J_per_m2": 2.56, "shortest_distance_across_A": 2.22, "contact_potential_eV": -0.43}, "standard_errors": {}, "definitions": {"work_of_separation_J_per_m2": "The energy to part the interface into two relaxed slabs, with the film still strained.", "shortest_distance_across_A": "The shortest distance between an atom of the substrate and one of the film.", "contact_potential_eV": "The film's work function less the substrate's, on the bare faces that join."}, "search": ["the learned potential PET-MAD, with D3's dispersion, relaxed 32 placings of 4 pairs of endings, and has a work of separation of 2.53 J/m² for this one", "ErMg ends, before relaxing and in one cell of its face, in Er, Mg at 1.9 Å", "BaNbO₃ ends, before relaxing and in one cell of its face, in NbO₂, BaO at 2.0 Å", "the potential has no spin, and was given Y in place of Er"], "other_endings": ["in the same DFT with BaNbO₃ ending in BaO, NbO₂ at 2.0 Å, which ranks 1.31 J/m² behind: contact potential −1.20 eV and work of separation 1.24 J/m², with a bare work function of 1.89 eV for BaNbO₃ and O–Er nearest across (its joined cell's furthest atom, of Er, moved 1.15 Å)", "in the same DFT with ErMg ending in Mg, Er at 1.9 Å, which ranks 1.35 J/m² behind: contact potential −0.92 eV and work of separation 1.25 J/m², with a bare work function of 3.58 eV for ErMg and O–Mg nearest across (its joined cell's furthest atom, of Mg, moved 1.21 Å; less sure, for a rearranged joined cell)"], "bonding": "shortest distance across 2.22 Å (O–Er, the film's atom first); contacts within 1.17 times their covalent radii and 0.7 Å of both atoms' shortest: O–Er 14.2 per nm² at 2.22–2.61 Å, Nb–Er 4.3 per nm² at 2.78–2.93 Å", "structure": {"cell_A": [[3.749, 7.497, 0.0], [-7.497, 3.749, 0.0], [0.0, 0.0, 40.32]], "symbols": "Mg Er Mg Er Mg Er Mg Er Mg Er Mg Er Mg Er Mg Er Mg Er Mg Er Mg Er Mg Er Mg Er Mg Er Mg Er Mg Er Mg Er Mg Er Mg Er Mg Er Ba O Nb O O Ba O Nb O O Ba O Nb O O Ba O Nb O O Ba O Nb O O Ba O Nb O O Ba O Nb O O Ba O Nb O O Ba O Nb O O Ba O Nb O O Ba O Nb O O Ba O Nb O O", "substrate_atoms": 40, "positions_from_the_learned_potential_A": [[-1.87, 5.62, 7.3], [-3.75, 3.75, 9.28], [-1.87, 5.62, 11.22], [-3.75, 3.75, 13.13], [-1.87, 5.62, 15.0], [-3.64, 3.77, 16.95], [-1.79, 5.88, 19.01], [-3.33, 3.85, 20.93], [-1.87, 9.37, 7.3], [-3.75, 7.5, 9.28], [-1.87, 9.37, 11.22], [-3.75, 7.5, 13.13], [-1.87, 9.37, 15.0], [-3.8, 7.55, 16.98], [-1.66, 9.44, 19.03], [-4.05, 7.66, 20.67], [-5.62, 5.62, 7.3], [3.75, 7.5, 9.28], [-5.62, 5.62, 11.22], [0.0, 0.0, 13.13], [-5.62, 5.62, 15.0], [-3.75, 11.18, 16.95], [-5.57, 5.42, 18.86], [-3.8, 11.03, 20.91], [1.87, 5.62, 7.3], [-0.0, 3.75, 9.28], [1.88, 5.62, 11.22], [-0.0, 3.75, 13.13], [1.87, 5.62, 15.0], [-0.02, 3.71, 16.96], [1.58, 5.78, 18.97], [-0.01, 3.53, 20.63], [-1.87, 1.87, 7.3], [-0.0, 7.5, 9.28], [-1.87, 1.87, 11.22], [-0.0, 7.5, 13.13], [-1.87, 1.87, 15.0], [-0.04, 7.53, 16.86], [-1.92, 1.63, 18.96], [-0.06, 7.68, 21.48], [-5.57, 5.88, 32.88], [-2.76, 6.8, 33.02], [-2.76, 6.81, 31.06], [-4.63, 7.75, 31.05], [-3.69, 4.93, 31.04], [-5.57, 5.87, 28.98], [-2.76, 6.81, 29.02], [-2.78, 6.8, 26.97], [-4.63, 7.74, 27.02], [-3.7, 4.93, 27.01], [-5.6, 5.88, 24.81], [-2.79, 6.77, 25.02], [-2.64, 6.56, 22.96], [-4.49, 7.71, 22.91], [-3.72, 4.8, 22.98], [-3.69, 9.63, 32.88], [-4.64, 3.05, 33.02], [-4.63, 3.06, 31.06], [-6.51, 4.0, 31.05], [-1.82, 8.68, 31.04], [-3.7, 9.62, 28.98], [-4.63, 3.06, 29.02], [-4.64, 3.08, 26.98], [-6.51, 4.01, 26.99], [-1.83, 8.68, 27.0], [-3.72, 9.59, 24.97], [-4.66, 3.05, 25.02], [-4.97, 2.91, 22.98], [-6.67, 3.99, 22.98], [-1.79, 8.49, 22.97], [-1.82, 4.0, 32.88], [0.99, 4.93, 33.02], [0.99, 4.94, 31.06], [-0.88, 5.87, 31.05], [0.05, 3.06, 31.04], [-1.82, 4.0, 28.98], [0.99, 4.93, 29.02], [1.01, 4.92, 26.95], [-0.88, 5.86, 26.98], [0.07, 3.07, 26.99], [-1.81, 4.0, 24.97], [1.08, 4.93, 24.99], [1.22, 5.06, 22.85], [-0.72, 5.92, 22.95], [0.06, 3.22, 22.89], [0.06, 7.75, 32.88], [-0.89, 1.18, 33.02], [-0.88, 1.19, 31.06], [-2.76, 2.12, 31.05], [1.93, 6.81, 31.04], [0.05, 7.74, 28.98], [-0.88, 1.19, 29.02], [-0.87, 1.2, 26.96], [-2.76, 2.13, 27.01], [1.94, 6.81, 26.99], [0.06, 7.74, 25.06], [-0.93, 1.27, 24.99], [-1.08, 1.51, 22.87], [-3.02, 2.11, 22.8], [1.89, 7.03, 22.78]], "relaxed_positions_A": [[-1.87, 5.62, 7.3], [-3.75, 3.75, 9.28], [-1.87, 5.62, 11.22], [-3.75, 3.75, 13.13], [-1.87, 5.62, 15.0], [-3.61, 3.78, 16.87], [-1.76, 5.88, 18.95], [-3.3, 3.91, 20.79], [-1.87, 9.37, 7.3], [-3.75, 7.5, 9.28], [-1.87, 9.37, 11.22], [-3.75, 7.5, 13.13], [-1.87, 9.37, 15.0], [-3.82, 7.55, 16.93], [-1.68, 9.43, 18.95], [-4.12, 7.6, 20.5], [-5.62, 5.62, 7.3], [3.75, 7.5, 9.28], [-5.62, 5.62, 11.22], [0.0, 0.0, 13.13], [-5.62, 5.62, 15.0], [-3.76, 11.16, 16.86], [-5.59, 5.37, 18.71], [-3.76, 10.98, 20.8], [1.87, 5.62, 7.3], [-0.0, 3.75, 9.28], [1.88, 5.62, 11.22], [0.0, 3.75, 13.13], [1.87, 5.62, 15.0], [-0.02, 3.7, 16.9], [1.55, 5.8, 18.91], [0.03, 3.42, 20.49], [-1.87, 1.87, 7.3], [-0.0, 7.5, 9.28], [-1.87, 1.87, 11.22], [0.0, 7.5, 13.13], [-1.87, 1.87, 15.0], [-0.04, 7.54, 16.79], [-1.94, 1.62, 18.87], [-0.09, 7.74, 21.39], [-5.57, 5.88, 32.71], [-2.77, 6.81, 32.86], [-2.77, 6.82, 30.89], [-4.64, 7.76, 30.88], [-3.7, 4.94, 30.88], [-5.58, 5.88, 28.81], [-2.77, 6.82, 28.86], [-2.79, 6.8, 26.82], [-4.64, 7.74, 26.87], [-3.71, 4.94, 26.87], [-5.61, 5.89, 24.64], [-2.82, 6.76, 24.87], [-2.64, 6.6, 22.82], [-4.47, 7.73, 22.7], [-3.68, 4.81, 22.81], [-3.7, 9.63, 32.71], [-4.64, 3.06, 32.86], [-4.64, 3.07, 30.89], [-6.51, 4.01, 30.88], [-1.83, 8.69, 30.88], [-3.71, 9.63, 28.81], [-4.64, 3.07, 28.86], [-4.65, 3.09, 26.82], [-6.52, 4.01, 26.85], [-1.84, 8.68, 26.85], [-3.72, 9.59, 24.83], [-4.69, 3.09, 24.87], [-4.93, 2.94, 22.83], [-6.69, 3.96, 22.82], [-1.73, 8.5, 22.88], [-1.83, 4.01, 32.71], [0.98, 4.94, 32.86], [0.98, 4.94, 30.89], [-0.89, 5.88, 30.88], [0.05, 3.07, 30.88], [-1.83, 4.0, 28.81], [0.98, 4.94, 28.86], [1.0, 4.92, 26.79], [-0.88, 5.86, 26.83], [0.06, 3.07, 26.84], [-1.82, 4.0, 24.83], [1.07, 4.93, 24.81], [1.19, 5.08, 22.67], [-0.71, 6.0, 22.79], [0.04, 3.24, 22.71], [0.05, 7.76, 32.71], [-0.9, 1.19, 32.86], [-0.89, 1.2, 30.89], [-2.77, 2.13, 30.88], [1.92, 6.82, 30.88], [0.04, 7.75, 28.81], [-0.89, 1.19, 28.86], [-0.87, 1.2, 26.8], [-2.77, 2.14, 26.85], [1.94, 6.82, 26.83], [0.06, 7.74, 24.96], [-0.91, 1.28, 24.83], [-1.09, 1.47, 22.72], [-3.02, 2.12, 22.64], [1.85, 7.04, 22.59]], "largest_force_eV_per_A": 0.028}, "run_times": ["structure search with the learned potential PET-MAD and D3 (100 atoms): 199 s on 16 vCPUs (AMD EPYC).", "r²SCAN+rVV10 relaxation of a slab in our DFT code, 5 runs (60 to 100 atoms): 200 to 3,685 s each on 16 vCPUs (AMD EPYC, Intel Xeon).", "r²SCAN+rVV10 single point of a slab in our DFT code, 4 runs (60 to 100 atoms): 157 to 1,163 s each on 16 vCPUs (Intel Xeon).", "r²SCAN+rVV10 relaxation of a slab in our DFT code, 3 runs (40 to 100 atoms): 28 to 601 s each on 16 vCPUs (AMD EPYC, Intel Xeon).", "r²SCAN+rVV10 single point of a slab in our DFT code, 3 runs (40 to 100 atoms): 17 to 487 s each on 16 vCPUs (AMD EPYC, Intel Xeon)."]}